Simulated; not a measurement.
{"material": "amorphous SiO₂/largely crystalline HfO₂ with an oxide layer of 75% Nb and 25% B", "family": "dipole layers between amorphous silica and largely crystalline hafnia", "design": {"dopant": "Nb", "codopant": "B", "share": 25}, "added_cations_1e14_per_cm2": {"B": 1.81, "Nb": 5.44}, "method": "Learned potentials made this structure. NEP89 quenched the two films, and PET-MAD relaxed them, and then, with every mass set to 25 u, melted the middle of the stack at 5000 K, held it at 3200 K for 4.5 ps, cooled it to 1400 K in 9 ps and then to 100 K, and relaxed it. r²SCAN at 500 eV (PAW, Γ point, dipole correction) then relaxed it for up to 12 steps, towards 0.12 eV/Å. Atoms tagged 0 stayed where the potentials put them, and those tagged 2 moved as one body. The undoped stacks' and crystalline oxides' values were calculated beforehand in the DFT code, with the same PAW files. A threshold shift is the vacuum step of a blank, which is the same stack with a layer of HfO₂, less this stack's.", "check_against_measurements": "This method missed its check: for six elements, differences between mean shifts were 0.32 V off, where 0.25 was allowed and predicting no change gives 0.44. That supports a large change's direction, and not its size. The other quantities are unchecked. No measured shift was compared for B. No measured shift was compared for Nb.", "limits": "There is no silicon channel, gate metal or fixed charge, and the layer was put at the interface by hand. The potentials have no explicit long-range electrostatics. PET-MAD's energies favour large dipoles more than r²SCAN's do, so it probably exaggerates differences between layers. The slab's free faces can set its gap. The melt's height is fixed by an assumed volume for each oxide, which the added thickness mostly repeats.", "note": "This is one small glass. Its step scatters from glass to glass by 0.6 to 1.2 V, depending on the layer, so only the mean of many is a prediction. A state's shares are as the DFT code divides it among the atoms, and another division would give other shares.", "zero_of_the_shifts": "The blank only adds HfO₂ to HfO₂, which should shift nothing, yet its vacuum step lies 0.26 ± 0.05 V from that of the stack with no layer, for an unknown cause. So the zero of these shifts is unsure by about that much, and those from the blank were mostly more negative than the measured ones. This layer's mean shift is negative from the blank and positive from the stack with no layer, so the calculation doesn't show which way it moves a threshold.", "threshold_shift_of_all_cells_V": {"mean": -0.247, "standard_error": 0.063, "cells": 122, "mean_from_the_stack_with_no_layer": 0.011}, "r2SCAN": {"vacuum_step_hafnia_less_silica_eV": -2.055, "slab_gap_eV": 1.95, "highest_filled_state_shares": {"O": 0.95, "Si": 0.05, "Hf": 0.0, "Nb": 0.0, "B": 0.0}, "lowest_empty_state_shares": {"O": 0.31, "Si": 0.0, "Hf": 0.03, "Nb": 0.65, "B": 0.01}, "threshold_shift_V": 1.601, "largest_force_left_eV_per_angstrom": 0.113, "dopants": {"B": {"effective_coordination_number": 2.99, "oxygen_bond_angstrom": 1.373, "share_of_its_oxygens_on_Si": 0.17, "share_of_its_oxygens_on_Hf": 0.33}, "Nb": {"effective_coordination_number": 4.97, "oxygen_bond_angstrom": 1.928, "share_of_its_oxygens_on_Si": 0.2, "share_of_its_oxygens_on_Hf": 0.52}}, "Si_O_Si_bridges": 45, "oxygens_on_one_Si": 7, "O_O_bonds": 0}, "structure_from_the_learned_potentials": {"cell_angstrom": [10.5, 10.5, 30.0], "elements": "O O Si Si Si O O O Si O O Si O O Si O Si O Si Si O O O O O Si O Si O O O O Si O Si Si O O Si O O O O Si O O O O O O Si O O Si O O O O O O Si O Si O Si Si O O O Si Si O O O O O O O Hf O O Hf O Hf O Hf Hf O Hf O Hf Hf O O Hf O O O Hf O O O O O O Hf O O Hf O O Hf O O Hf O Hf O Hf O Hf Hf Hf O Hf O Hf O O O Hf O O O O O O O O O Hf O O Hf O O O O O Nb O O O Nb O O Nb O O O B O O Nb B Nb O O Nb O", "tags": "11100011100110011011101000011110000000100010011110101111001111101011100022111121112122111221121122212221122111211111211112212211121212112211111211111111111111111111111111", "positions_angstrom": [[4.991, 8.803, 10.763], [9.876, 3.001, 11.942], [0.808, 6.611, 11.273], [5.177, 0.056, 7.051], [10.236, 8.836, 7.437], [8.065, 0.122, 8.75], [1.807, 3.002, 12.936], [1.208, 0.128, 10.574], [7.982, 0.575, 10.275], [1.141, 4.42, 7.831], [4.697, 5.555, 5.87], [0.935, 3.379, 11.586], [8.246, 2.174, 10.185], [2.021, 5.082, 5.466], [1.091, 3.98, 6.264], [0.591, 8.304, 11.317], [3.032, 9.347, 15.668], [6.965, 6.523, 7.014], [0.019, 9.546, 10.539], [4.792, 4.784, 9.68], [1.307, 6.517, 9.636], [5.476, 10.496, 8.614], [8.143, 6.786, 9.427], [4.266, 1.364, 6.652], [8.49, 2.088, 7.021], [3.159, 6.142, 5.996], [2.283, 10.496, 5.68], [5.122, 10.32, 10.178], [1.041, 4.913, 11.359], [1.693, 2.551, 10.4], [5.067, 6.272, 10.22], [9.384, 10.019, 6.641], [2.674, 8.983, 6.194], [4.204, 9.258, 6.772], [2.622, 1.268, 6.664], [8.585, 3.684, 6.678], [8.774, 4.814, 7.858], [2.877, 6.382, 7.583], [2.237, 1.111, 9.866], [6.706, 0.15, 6.445], [2.934, 7.616, 5.312], [1.292, 8.655, 7.026], [10.328, 6.48, 18.656], [8.154, 0.487, 7.172], [1.854, 2.555, 6.086], [9.123, 10.251, 11.099], [3.22, 4.586, 9.413], [4.575, 7.018, 12.706], [5.243, 3.711, 10.864], [9.471, 7.399, 7.244], [5.537, 3.11, 12.345], [7.084, 4.106, 6.087], [7.015, 7.142, 11.712], [8.354, 3.196, 11.419], [6.479, 0.379, 10.899], [1.937, 6.805, 12.541], [10.009, 3.853, 5.831], [5.543, 4.683, 8.234], [3.237, 8.291, 14.477], [9.653, 6.448, 11.623], [8.218, 6.288, 10.972], [5.588, 4.221, 13.577], [3.169, 6.981, 13.505], [2.164, 1.002, 8.224], [5.427, 7.346, 11.362], [2.068, 5.464, 8.647], [7.156, 2.629, 12.466], [3.746, 0.685, 10.375], [4.322, 2.097, 12.805], [8.352, 6.4, 7.876], [6.032, 5.204, 6.76], [10.206, 9.215, 9.018], [9.403, 3.331, 23.043], [1.897, 10.191, 22.424], [10.047, 1.829, 21.228], [8.95, 3.082, 16.566], [9.342, 0.112, 19.25], [0.205, 8.605, 20.339], [3.34, 8.592, 22.873], [4.029, 9.125, 16.98], [2.633, 3.395, 19.091], [8.908, 8.648, 19.429], [9.982, 8.675, 24.688], [5.912, 3.671, 21.685], [1.928, 1.596, 24.349], [3.109, 1.555, 22.686], [5.552, 0.328, 16.151], [5.024, 5.683, 21.625], [7.882, 2.131, 14.863], [4.157, 3.373, 22.839], [8.714, 1.412, 22.838], [0.623, 0.198, 20.61], [7.637, 9.115, 20.953], [6.838, 4.747, 23.584], [5.922, 10.454, 21.755], [6.122, 1.289, 14.576], [9.794, 7.025, 22.802], [7.24, 7.738, 24.614], [5.965, 6.611, 23.663], [2.485, 6.845, 18.881], [9.908, 10.166, 22.548], [1.532, 3.547, 22.55], [2.009, 8.643, 24.503], [7.705, 4.468, 21.101], [9.512, 8.802, 14.815], [0.654, 6.918, 24.263], [1.751, 6.807, 22.564], [4.628, 1.402, 20.901], [6.172, 7.462, 20.652], [2.447, 5.103, 20.818], [1.92, 5.022, 24.572], [3.424, 1.548, 19.284], [2.11, 1.698, 20.972], [6.349, 3.761, 15.831], [6.407, 2.991, 17.912], [2.538, 10.236, 19.279], [8.747, 5.235, 22.804], [9.614, 6.191, 16.419], [0.956, 3.381, 20.436], [4.148, 3.249, 15.178], [1.238, 6.831, 20.488], [3.051, 5.168, 22.864], [0.54, 3.38, 24.244], [1.452, 0.619, 14.003], [8.41, 8.534, 23.209], [9.924, 1.414, 24.531], [3.67, 8.548, 18.992], [10.27, 5.2, 20.96], [1.874, 2.935, 15.604], [7.407, 10.328, 23.207], [3.862, 5.183, 19.291], [9.944, 5.205, 24.584], [6.872, 1.919, 22.028], [5.424, 8.383, 22.426], [7.436, 6.869, 22.239], [2.977, 8.121, 20.955], [3.97, 6.758, 23.924], [4.335, 0.015, 23.111], [1.486, 9.399, 16.065], [5.029, 6.865, 19.11], [8.694, 5.009, 19.472], [7.914, 2.512, 19.093], [4.818, 1.573, 17.784], [0.716, 10.264, 24.137], [3.656, 0.334, 15.211], [5.376, 3.75, 19.646], [1.269, 5.485, 16.935], [10.102, 0.742, 16.683], [9.206, 0.915, 14.176], [9.535, 1.867, 18.184], [7.449, 4.836, 17.833], [8.465, 4.078, 14.345], [7.273, 6.475, 15.336], [2.692, 4.577, 16.031], [0.771, 1.627, 18.99], [5.292, 9.312, 20.006], [2.826, 1.998, 14.076], [4.029, 4.801, 17.321], [7.895, 4.682, 11.024], [7.216, 1.333, 16.84], [5.368, 3.762, 14.833], [8.389, 8.563, 17.506], [6.581, 9.213, 15.537], [8.22, 4.912, 15.936], [0.126, 6.083, 17.37], [8.035, 8.148, 15.766], [10.143, 3.722, 18.824], [7.859, 6.884, 19.645], [0.06, 10.424, 15.088], [3.088, 5.728, 14.621]]}, "structure_after_r2SCAN": {"cell_angstrom": [10.5, 10.5, 30.0], "elements": "O O Si Si Si O O O Si O O Si O O Si O Si O Si Si O O O O O Si O Si O O O O Si O Si Si O O Si O O O O Si O O O O O O Si O O Si O O O O O O Si O Si O Si Si O O O Si Si O O O O O O O Hf O O Hf O Hf O Hf Hf O Hf O Hf Hf O O Hf O O O Hf O O O O O O Hf O O Hf O O Hf O O Hf O Hf O Hf O Hf Hf Hf O Hf O Hf O O O Hf O O O O O O O O O Hf O O Hf O O O O O Nb O O O Nb O O Nb O O O B O O Nb B Nb O O Nb O", "tags": "11100011100110011011101000011110000000100010011110101111001111101011100022111121112122111221121122212221122111211111211112212211121212112211111211111111111111111111111111", "positions_angstrom": [[5.077, 8.859, 10.759], [9.956, 3.086, 11.852], [0.843, 6.667, 11.258], [5.177, 0.056, 7.051], [10.236, 8.836, 7.437], [8.065, 0.122, 8.75], [1.896, 3.037, 12.899], [1.206, 0.162, 10.574], [7.994, 0.637, 10.249], [1.141, 4.42, 7.831], [4.697, 5.555, 5.87], [1.026, 3.444, 11.552], [8.304, 2.228, 10.099], [2.021, 5.082, 5.466], [1.091, 3.98, 6.264], [0.507, 8.339, 11.318], [3.202, 9.522, 15.563], [6.965, 6.523, 7.014], [0.002, 9.594, 10.525], [4.809, 4.836, 9.664], [1.282, 6.514, 9.622], [5.476, 10.496, 8.614], [8.175, 6.833, 9.414], [4.266, 1.364, 6.652], [8.49, 2.088, 7.021], [3.159, 6.142, 5.996], [2.283, 10.496, 5.68], [5.145, 10.375, 10.176], [1.19, 4.986, 11.451], [1.738, 2.589, 10.366], [5.112, 6.316, 10.212], [9.384, 10.019, 6.641], [2.674, 8.983, 6.194], [4.204, 9.258, 6.772], [2.622, 1.268, 6.664], [8.585, 3.684, 6.678], [8.774, 4.814, 7.858], [2.877, 6.382, 7.583], [2.25, 1.126, 9.855], [6.706, 0.15, 6.445], [2.934, 7.616, 5.312], [1.292, 8.655, 7.026], [10.576, 6.752, 18.478], [8.154, 0.487, 7.172], [1.854, 2.555, 6.086], [9.122, 10.323, 11.093], [3.231, 4.635, 9.443], [4.687, 7.108, 12.691], [5.319, 3.745, 10.794], [9.471, 7.399, 7.244], [5.674, 3.2, 12.264], [7.084, 4.106, 6.087], [7.09, 7.184, 11.695], [8.446, 3.263, 11.312], [6.485, 0.501, 10.879], [2.037, 6.986, 12.449], [10.009, 3.853, 5.831], [5.543, 4.683, 8.234], [3.321, 8.417, 14.41], [9.703, 6.4, 11.627], [8.273, 6.323, 10.945], [5.744, 4.348, 13.448], [3.257, 7.116, 13.424], [2.164, 1.002, 8.224], [5.512, 7.401, 11.329], [2.068, 5.464, 8.647], [7.285, 2.702, 12.398], [3.751, 0.704, 10.387], [4.458, 2.2, 12.749], [8.352, 6.4, 7.876], [6.032, 5.204, 6.76], [10.206, 9.215, 9.018], [9.684, 3.612, 22.84], [2.178, 10.472, 22.221], [10.336, 2.108, 21.024], [9.146, 3.288, 16.394], [9.632, 0.366, 19.084], [0.488, 8.861, 20.155], [3.621, 8.873, 22.669], [4.279, 9.319, 16.815], [2.874, 3.67, 18.872], [9.194, 8.911, 19.229], [10.263, 8.956, 24.484], [6.197, 3.956, 21.494], [2.209, 1.877, 24.146], [3.39, 1.836, 22.483], [5.766, 0.515, 16.02], [5.326, 5.972, 21.473], [8.073, 2.291, 14.698], [4.438, 3.654, 22.636], [8.996, 1.693, 22.635], [0.906, 0.455, 20.402], [7.908, 9.394, 20.746], [7.12, 5.028, 23.38], [6.203, 10.735, 21.548], [6.274, 1.502, 14.462], [10.075, 7.306, 22.598], [7.522, 8.019, 24.411], [6.246, 6.892, 23.459], [2.743, 7.114, 18.678], [10.189, 10.447, 22.344], [1.814, 3.828, 22.346], [2.29, 8.924, 24.3], [7.988, 4.742, 20.892], [9.772, 8.924, 14.652], [0.936, 7.199, 24.059], [2.033, 7.088, 22.361], [4.88, 1.667, 20.695], [6.446, 7.738, 20.455], [2.733, 5.376, 20.612], [2.202, 5.303, 24.369], [3.64, 1.808, 19.082], [2.376, 1.984, 20.78], [6.543, 3.961, 15.688], [6.661, 3.19, 17.747], [2.793, 10.482, 19.116], [9.029, 5.516, 22.6], [9.822, 6.38, 16.254], [1.209, 3.648, 20.24], [4.331, 3.406, 15.082], [1.505, 7.09, 20.29], [3.333, 5.449, 22.66], [0.821, 3.661, 24.04], [1.652, 0.678, 13.883], [8.692, 8.815, 23.006], [10.205, 1.696, 24.328], [3.934, 8.796, 18.822], [10.542, 5.472, 20.768], [2.066, 3.039, 15.558], [7.689, 10.609, 23.004], [4.119, 5.448, 19.056], [10.225, 5.486, 24.381], [7.144, 2.199, 21.83], [5.706, 8.664, 22.222], [7.721, 7.158, 22.042], [3.26, 8.379, 20.764], [4.251, 7.039, 23.721], [4.617, 0.296, 22.907], [1.683, 9.606, 16.061], [5.29, 7.124, 18.933], [8.956, 5.294, 19.26], [8.167, 2.708, 18.923], [5.05, 1.798, 17.622], [0.997, 10.546, 23.934], [3.842, 0.491, 15.076], [5.639, 4.031, 19.462], [1.474, 5.67, 16.801], [10.318, 0.954, 16.541], [9.4, 1.056, 14.076], [9.798, 2.105, 18.003], [7.7, 5.042, 17.655], [8.646, 4.246, 14.166], [7.47, 6.672, 15.172], [2.864, 4.714, 15.927], [1.068, 1.881, 18.784], [5.571, 9.581, 19.798], [3.012, 2.119, 14.015], [4.28, 5.048, 17.115], [7.925, 4.726, 10.938], [7.431, 1.519, 16.68], [5.542, 3.924, 14.717], [8.652, 8.797, 17.322], [6.856, 9.442, 15.38], [8.422, 5.107, 15.739], [0.34, 6.304, 17.198], [8.272, 8.328, 15.594], [10.386, 3.967, 18.636], [8.126, 7.155, 19.461], [0.271, 10.565, 14.961], [3.166, 5.828, 14.489]]}, "run_times": ["melt and quench of 2 cells with the learned potential PET-MAD, 64 runs (170 atoms): 2,084 to 5,626 s each on 4 vCPUs (AMD EPYC, Intel Xeon).", "r²SCAN relaxation, 126 runs (170 atoms): 123 to 1,141 s each on 16 vCPUs (AMD EPYC, Intel Xeon).", "HSE06 single point, 4 runs (170 atoms): 560 to 1,243 s each on 16 vCPUs (Intel Xeon)."]}